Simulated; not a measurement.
{"formula": "GdRu2", "space_group": "Fd-3m", "property": "Mössbauer parameters", "of": {"nucleus": "99Ru"}, "method": {"name": "r²SCAN", "program": "dft", "known_error": "In our tests its isomer shifts missed 11 measured ones by 0.06 mm/s on average, of a range of 1.9."}, "notes": ["The parameters are for atoms at rest. Velocities are for the γ ray of 89.4 keV. The coupling is eQVzz, for the excited level's tabulated quadrupole moment Q of +231 mb (Stone, IAEA, INDC(NDS)-0833, 2021).", "The hyperfine field rests on the calculated magnetic order, leaves out its orbital and dipolar parts, which can be as large, and isn't given as a value. In our tests on two oxides, with parallel spins, it was 0.9 and 2.9 times the measured one.", "The isomer shift is against Ru metal, from the density at the nucleus by a straight line that is fitted to the measured shifts of 11 sites. Four of those are complex ions, which we calculated in salts of our own choice. We haven't compared this nucleus's calculated couplings with measured ones.", "Spin–orbit coupling is left out, which can move the gradients at and beside Gd. In our tests it moved some heavy elements' by next to nothing, and Bi's in Bi₂Se₃ by over half.", "The gradients are those of the magnetic state, whose order, uneven filling of the orbitals or slight distortion can give a site a gradient or an asymmetry that the structure's symmetry forbids.", "The remaining notes are on the crystal's structure and ground state.", "r²SCAN can give a metal moments that are too large, or that the real one lacks, and can choose the wrong order."], "caution": "The crystal's structure or ground state is in some doubt; see the notes after the results.", "values": {"sites": {"Ru": {"isomer_shift_mm_per_s": 0.13, "quadrupole_coupling_mm_per_s": -0.42, "Vzz_1e21_V_per_m2": -5.46, "asymmetry": 0, "Vzz_axis": "along ⟨111⟩", "contact_hyperfine_field_T": null}}}, "structure": {"origin_choice": 2, "cell": {"a": 7.582}, "sites": [["Gd", "8a", 0.125, 0.125, 0.125], ["Ru", "16d", 0.5, 0.5, 0.5]], "relaxed_in": "r²SCAN", "starting_structure": "a calculated one from the Materials Project"}, "ground_state": {"method": "r²SCAN", "program": "dft", "energy_above_hull_meV_per_atom": 0, "magnetic_order": "ferrimagnetic"}, "notes_on_the_results": {"notes": ["At Ru the calculation gives a contact hyperfine field of +12.8 T, counted as positive along the crystal's net spin moment.", "By Löwdin's projections, Ru's d orbitals hold 7.26 electrons, and dxy + dx²−y² − (dxz + dyz)/2 − dz² is +0.18, with z along the axis of Vzz. These counts move charge from anions to cations, so they compare only between sites with like neighbours, and to about 0.03 electron. A positive imbalance makes Vzz more positive, but uneven p orbitals, which aren't counted, often outweigh it.", "The remaining notes are on the crystal's structure and ground state.", "The ground state leaves out spin–orbit coupling, which is strong on Ru, and can change or remove the moments, and with them the order and any gap."]}, "run_times": {"this_property": ["r²SCAN single point with electric field gradients (6 atoms, 15×15×15 k-mesh, spin-polarised): 27 s on 16 vCPUs (AMD EPYC).", "r²SCAN single point with electric field gradients (6 atoms, 12×12×12 k-mesh, spin-polarised): 44 s on 4 vCPUs (AMD EPYC).", "r²SCAN single point (6 atoms, 9×9×9 k-mesh, spin-polarised): 33 s on 4 vCPUs (AMD EPYC).", "Together these used 12 vCPU-minutes."]}}